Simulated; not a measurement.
{"formula": "Ca2Pd2ZnAl", "space_group": "Ibam", "property": "orbital make-up of the electronic states", "method": {"name": "r²SCAN, with Löwdin's projections of the states", "program": "our DFT code", "known_error": "In our tests on 61 crystals, our DFT code and VASP agreed within 0.05 eV on a centre and 1 point on a share nine times in ten, but another choice of orbitals often changes a share by 10 to 60% of itself, and typically moves a centre by 0.1 eV, or by 0.3 for an early metal's d and 0.7 for a metal's p."}, "notes": ["Our DFT code projects the states on free atoms' orbitals, made orthogonal by Löwdin's method, and our own script averages over energy, so counts and shares are approximate.", "A shell's centre is the mean energy of the middle 80% of its filled states, over all its element's atoms, and its marks are the means around their 10% and 90% points. Its count includes its share of the bonds, so a formally empty shell has one too.", "In our tests against measurement (in arXiv:1505.05245 and arXiv:2007.11150), r²SCAN put the d states of Zn and Cd 1.6 to 3.2 eV too high.", "Energies are from the Fermi level, and states are counted down to −12 eV, or −17 for Zn 3d and Al 3p. A shell may have gaps between its marks, so its centre is a mean and needn't be a level. Weight in a distant band can pull a mark far out, and the centre too.", "Densities of states are of both spins, and are converged to about 5%, except beside narrow peaks and in dips. Those at the Fermi level are averaged over about 0.1 eV, so beside a steep edge they take in its tail.", "The rest of the states lies in shells that aren't named, such as most elements' outer s, or in no orbital, as between the atoms. Most metals' empty p shells aren't projected on, so their neighbours' counts and shares take in part of that weight.", "The empty d shell of Ca is projected on for the shares, and not for the counts.", "The d shell of Ca is wide enough to take in part of the neighbours' states, so its weight at the Fermi level can be too high."], "structure": {"cell": {"a": 5.941, "b": 14.279, "c": 5.982}, "sites": [["Ca", "8j", 0.2424, 0.1714, 0], ["Pd", "8j", 0.2381, 0.3985, 0], ["Zn", "4a", 0, 0, 0.25], ["Al", "4b", 0.5, 0, 0.25]], "relaxed_in": "r²SCAN", "starting_structure": "a calculated one from the Alexandria database"}, "values": {"filled_shells": {"Pd 4d": {"electrons_per_atom": 9.6, "centre_eV": -3.36, "lower_mark_eV": -4.5, "upper_mark_eV": -2.5}, "Zn 3d": {"electrons_per_atom": 10.0, "centre_eV": -7.38, "lower_mark_eV": -7.6, "upper_mark_eV": -7.1}, "Al 3p": {"electrons_per_atom": 2.5, "centre_eV": -3.22, "lower_mark_eV": -6.4, "upper_mark_eV": -0.4}}, "states_at_the_fermi_level_per_eV_per_atom": 0.51, "mean_states_per_eV_per_atom_in_ranges_from_the_fermi_level": {"−1.5 to 0 eV": 0.38, "−0.3 to 0 eV": 0.49, "0 to 0.3 eV": 0.46, "0 to 1.5 eV": 0.49}, "shares_at_the_fermi_level_percent": {"Ca 3d": 29, "Al 3p": 23, "Pd 4d": 11, "the rest": 37}, "states_at_the_fermi_level_per_eV_per_atom_of_its_element": {"Ca 3d": 0.44, "Pd 4d": 0.17, "Zn 3d": 0.008, "Al 3p": 0.69}}, "ground_state": {"method": "r²SCAN", "program": "our DFT code", "energy_above_hull_meV_per_atom": 55, "magnetic_order": "none"}, "notes_on_the_results": {"notes": ["Within 1.5 eV of the Fermi level the density of states, per eV and atom and averaged over about 0.1 eV, is highest (0.60) at +0.85 eV. Within 1.5 eV of the Fermi level it is lowest (0.26) at −1.10 eV."]}, "run_times": {"this_property": ["Our DFT code, r²SCAN single point with density of states, 2 runs (12 atoms, 7×7×7 k-mesh, 12×12×12 k-mesh for the density of states): 43 to 44 s each on 16 vCPUs (AMD EPYC).", "Of these, the runs added for the analysis of the shells (methods run: r²SCAN) used 12 vCPU-minutes.", "Of these, the runs added for the analysis of the Fermi level (methods run: r²SCAN) used 11 vCPU-minutes.", "A calculation may also rest on runs that weren't added for it."]}}